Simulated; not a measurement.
{"formula": "CuAl3Se5", "space_group": "P1", "property": "spin–orbit splittings at the band edges", "method": {"name": "r²SCAN with spin–orbit coupling", "program": "dft", "known_error": "In our tests on 11 semiconductors with no atom heavier than tellurium, r²SCAN's split-off energies were typically 5% under the measured ones (in Carrier and Wei, arXiv:cond-mat/0403409), while its gaps are usually too narrow, and its spin splittings have had only one test against measurement (Sakano et al., arXiv:1205.3005)."}, "notes": ["The bands, and so the gap, were made self-consistent with spin–orbit coupling, with no atom moved.", "Coordinates of k are in the reciprocal axes of the conventional cell.", "The remaining notes are on the crystal's structure and ground state.", "r²SCAN puts Cu's and Ag's filled d levels too high, so such a compound's gap is typically 0.6 to 1.1 eV too narrow, and can close."], "values": {"r²SCAN_gap_without_the_coupling_eV": 2.16, "r²SCAN_gap_with_the_coupling_eV": 2.13, "valence_top_at": "near k = (0, 0, 0.04)", "conduction_bottom_at": "Γ", "valence_split_off_energy_eV": 0.11, "valence_spin_splitting_meV": 11, "valence_spin_splitting_coefficient_α_eV_Å": 0.16, "conduction_spin_splitting_meV": 0, "conduction_spin_splitting_coefficient_α_eV_Å": "under 0.05"}, "structure": {"cell": {"a": 5.534, "b": 6.728, "c": 6.799, "alpha": 79.7, "beta": 65.99, "gamma": 65.78}, "sites": [["Cu", "1a", 0, 0, 0], ["Al", "1a", 0.2342, 0.2025, 0.4084], ["Al", "1a", 0.6225, 0.5901, 0.1995], ["Al", "1a", 0.7956, 0.8021, 0.6193], ["Se", "1a", 0.1613, 0.9018, 0.3084], ["Se", "1a", 0.3631, 0.1087, 0.713], ["Se", "1a", 0.5522, 0.3072, 0.0952], ["Se", "1a", 0.7592, 0.4923, 0.5127], ["Se", "1a", 0.97, 0.6861, 0.9027]], "relaxed_in": "r²SCAN", "starting_structure": "a guess, made by putting other elements into another crystal's structure, and relaxing or resizing it with learned potentials"}, "ground_state": {"method": "r²SCAN", "program": "dft", "energy_above_hull_meV_per_atom": 2, "magnetic_order": "none"}, "notes_on_the_results": {"notes": ["Without the coupling, the valence edge at Γ has three levels within 191 meV. With it, the second pair of levels there lies 129 meV lower than the first, and the third 233 meV lower. That fits one threefold level which the crystal field has split, with a split-off energy of 115 meV, though the levels' orbitals weren't examined.", "Without the coupling, the conduction edge isn't a threefold level that lies clear of the other bands, so it gets no split-off energy.", "Spins at the valence edge: the band's two branches lie 11 meV apart. The edge lies 0.042 Å⁻¹ from Γ, where time reversal makes them meet, and 3.6 meV higher than the band there. Near Γ they part by 2αk, with a linear coefficient α of 0.16 eV Å roughly along [2 −2 −3], 0.07 roughly along [3 0 −1], and next to nothing at right angles to both. The spins mix Rashba's pattern with Dresselhaus's. Their component along any one axis makes up at most 84% of their squared length, with each direction of k weighted by its splitting squared. Rashba's pattern makes up 21% of the spins' squared length, with the same weights.", "Spins at the conduction edge: the band's two branches lie within 1 meV of each other. Near Γ they have no splitting that is linear in k, or one with a coefficient under 0.05 eV Å. The fit gives about 0.021, which is too small to be resolved here."]}, "run_times": {"this_property": ["r²SCAN+SOC single point with band energies (9 atoms, 48 k-points, with a search for the band edges over many further k-points): 43 s on 16 vCPUs (AMD EPYC)."]}}